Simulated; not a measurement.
{"formula": "Y6GaS5", "space_group": "C2/m", "property": "optical response and colour of a metal", "method": {"name": "r²SCAN", "program": "dft", "known_error": "In our tests on 21 metals, its reflectance near 633 nm missed the measured one by 4 percentage points in the median, but by 19 to 28 in copper, TiN and AuAl₂, and in an earlier test by 38 in VN."}, "notes": ["The spectrum is that of independent particles, without local fields or spin–orbit coupling. The free electrons' damping isn't calculated, but taken as 0.1 eV. The transitions between bands are smeared by 0.1 eV, and their lifetimes, which would smooth peaks and dips, are left out.", "A reflectance is a flat surface's at normal incidence, and the colour is that of its mirror reflection in daylight. They and ε are means over polarisations. The film is free-standing and has that mean ε, and the sunlight is AM1.5G. The sphere is far smaller than the wavelength, and a value for a range is a mean over photon energy.", "The lowest plasmon is taken as the first energy at which ε₁ rises through zero with an ε₂ under 2, or under 5 if that zero is sharp. The strongest peak of energy loss can lie far higher. Over 8 eV ε₁ often grazes zero, so the plasmon can be many eV wide, and another zero could have counted. Its energy hasn't been tested against measurement."], "structure": {"cell": {"a": 6.875, "b": 11.872, "c": 6.861, "beta": 109.44}, "sites": [["Y", "4i", 0.2483, 0, 0.7515], ["Y", "8j", 0.2485, 0.1659, 0.2486], ["Ga", "2a", 0, 0, 0], ["S", "2d", 0, 0.5, 0.5], ["S", "4g", 0, 0.3338, 0], ["S", "4h", 0, 0.1678, 0.5]], "relaxed_in": "r²SCAN", "starting_structure": "a calculated one from the Alexandria database"}, "values": {"unscreened_plasma_energy_of_free_electrons_eV": 4.32, "least_unscreened_plasma_energy_over_polarisations_eV": 4.21, "polarisation_of_plasmon_and_onset": "none, as they are those of the mean ε", "lowest_plasmon_eV": 17.34, "interband_onset_eV": null, "reflectance_percent": {"450 nm": 31, "550 nm": 35, "633 nm": 40, "650 nm": 41}, "permittivity_at_633_nm": {"ε1": -0.63, "ε2": 8.1}, "interband_ε2": {"0.5 eV": 26, "0.75 eV": 10, "1 eV": 5.5, "1.25 eV": 6.4, "1.5 eV": 9.4, "2 eV": 7.6, "3 eV": 5.6, "5 eV": 4.9}, "plasmonic_quality_−ε1/ε2_at_633_nm": 0.08, "colour_CIELAB": {"L*": 66, "a*": 3, "b*": 6, "C*": 6}, "sunlight_absorbed_by_an_opaque_piece_percent": 51, "daylight_through_a_10_nm_film_percent": 51, "width_of_hyperbolic_range_eV": 0.0, "absorption_of_a_small_sphere_in_water_um2_per_um3": {"400 to 700 nm": 28, "700 to 1350 nm": 14}, "mean_interband_ε2_from_800_to_2500_nm": 9.6}, "ground_state": {"method": "r²SCAN", "program": "dft", "energy_above_hull_meV_per_atom": 3, "magnetic_order": "none"}, "notes_on_the_results": {"notes": ["The free electrons' plasma energy is 4.32 eV (4.5 nearly perpendicular to the ab plane, 4.3 at 9° from a and 4.2 along b). The mean ε₁ first rises through zero at 2.16 eV, but with an ε₂ of 7.2 that is too damped to count as a plasmon. The lowest zero that is sharp, or has little loss, is the plasmon at 17.34 eV.", "Up to 8 eV, the mean ε₂ of the transitions between bands has a local peak of 9.5 at 1.6 eV. It is already over 1 at 0.3 eV, the lowest energy that is looked at, so no onset is given. A clear window, in which it stays under 1 just above the plasmon, is looked for only where the plasmon lies under 5 eV.", "At 633 nm, depending on the polarisation, the reflectance runs from 39 to 42%, a contrast of 3 points.", "Between 0.5 and 5 eV, a small sphere of it in water absorbs with its most prominent peak at 3.44 eV, where its cross-section for each volume is 40 μm² per μm³ and ε is 1.0 + 4.1i for the polarisation that absorbs most. The sphere's plasmon needs ε₁ near −3.5 and a small ε₂.", "From 1.37 eV to 1.61 eV, ε₁ is negative for one polarisation and positive for another, and that is the widest of several such stretches. But to count as hyperbolic it has to be larger in size than ε₂ in both, and no such range is 0.05 eV wide. Within that stretch it comes nearest at 1.48 eV, where ε is −2.5 + 8.9i at 40° from c and 0.63 + 10i at 21° from a."]}, "run_times": {"this_property": ["r²SCAN single point with independent-particle optics (12 atoms, 252 k-points, 126-point k-mesh for the optics, 161 bands, k·p interpolation between the k-points): 54 s on 16 vCPUs (AMD EPYC)."]}}